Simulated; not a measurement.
{"formula": "Sr2PtSbO6", "space_group": "C2/m", "property": "lattice thermal conductivity", "of": {"temperature_K": 300}, "method": {"name": "the phonons' Boltzmann equation with three-phonon, four-phonon and isotope scattering but none by spins, and wave-like tunnelling between branches, on forces from r²SCAN", "program": "The DFT code, phono3py 4.13 and FourPhonon 1.3, with our own scripts for the force constants", "known_error": "In our test of r²SCAN near 300 K on 44 crystals that are bonded in three dimensions, it lay typically 13% above single crystals' measured values and 50% above polycrystals', and one in ten was off by a factor of 2. None of those was a metal or a magnet, or held hydrogen."}, "notes": ["The crystal is taken as perfectly ordered, and any mixing of its elements on one kind of site, as in a solid solution, would usually lower the conductivity, and greatly if their masses differ widely.", "The conductivity is a mean over directions, for the perfect lattice as it is at 0 K, whether or not that survives to this temperature.", "The force constants were fitted to the forces in 70 randomly displaced supercells, with Born charges found by perturbation theory with PBEsol+U, on the crystal as relaxed in that, with a U of 2.5 eV on Pt.", "The strongest bonds set the cubic forces' share, which says little of a loosely held atom.", "The carriers' medians are weighted by the heat that each mode carries, and that of the free path needn't be the product of the other two. These medians follow whichever modes still carry the heat, so more scattering can raise them.", "Branches are counted from the lowest at each wavevector.", "The phonons' mesh has 990 wavevectors, and a listed mode's share of the heat is that of all its equivalent wavevectors together. The modes nearest Γ also stand for the longer waves that the mesh misses, so their shares, and those of the lowest frequencies, depend on the mesh.", "Tunnelling between branches is in the conductivity, and is left out of the shares of the heat and of the medians.", "An element's sites are numbered in the order in which the structure lists them.", "The heat capacity and the diffusivity too are the vibrations' alone.", "Wavevectors q are in the reciprocal axes of the conventional cell.", "The values leave out spin–orbit coupling.", "The remaining notes are on the crystal's structure and ground state.", "With spin–orbit coupling a gap in r²SCAN is usually too narrow, so it needn't be nearer the real one than the gap without.", "The magnetic orders were compared without spin–orbit coupling, which is strong on Pt, and can change which is lowest.", "r²SCAN can choose the wrong magnetic order, or give one to a crystal that really has none."], "caution": "The crystal's structure or ground state is in some doubt; see the notes after the results.", "values": {"conductivity_W_per_m_K": 5.5, "conductivity_by_axis_W_per_m_K": {"a": 4.3, "b": 5.3, "c": 6.6}, "principal_conductivities_W_per_m_K": [4.2, 5.3, 7.1], "isotopically_pure_conductivity_W_per_m_K": 5.6, "conductivity_in_100_nm_grains_W_per_m_K": 3.7, "conductivity_by_axis_within_one_100_nm_grain_W_per_m_K": {"a": 2.6, "b": 4.0, "c": 4.3}, "frequency_below_which_heat_is_carried_in_100_nm_grains_cm-1": {"50%": 73, "90%": 246}, "percent_of_heat_by_the_lowest_three_branches_in_100_nm_grains": 66, "lattice_thermal_diffusivity_mm2_per_s": 2.4, "isochoric_heat_capacity_MJ_per_m3_K": 2.34, "heat_carriers": {"median_free_path_nm": 35, "median_speed_km_per_s": 2.9, "median_lifetime_ps": 11, "percent_of_heat_capacity_that_carries_half_the_heat": 0.81}, "frequency_below_which_heat_is_carried_cm-1": {"50%": 55, "90%": 177}, "percent_of_heat_by_frequency_cm-1": {"0 to 50": 44, "50 to 100": 34, "100 to 150": 9, "150 to 200": 4, "200 to 250": 2, "250 to 300": 1, "300 to 350": 1, "over 350": 4}, "percent_of_heat_by_branch": {"1": 24, "2": 26, "3": 27, "4": 3, "5": 2, "6": 2, "7 to 30": 16}, "modes_that_carry_the_most_heat": [{"branch": 3, "at": "q = (1/5, 0, 0)", "equivalent_wavevectors": 2, "frequency_cm-1": 31, "speed_km_per_s": 4.8, "lifetime_ps": 95, "percent_of_heat": 4.2}, {"branch": 2, "at": "q = (1/5, 0, −1/11)", "equivalent_wavevectors": 2, "frequency_cm-1": 22, "speed_km_per_s": 4.3, "lifetime_ps": 96, "percent_of_heat": 3.7}, {"branch": 3, "at": "q = (0, 0, 1/11)", "equivalent_wavevectors": 2, "frequency_cm-1": 40, "speed_km_per_s": 6.2, "lifetime_ps": 36, "percent_of_heat": 2.7}, {"branch": 3, "at": "q = (1/5, 0, −1/11)", "equivalent_wavevectors": 2, "frequency_cm-1": 32, "speed_km_per_s": 4.3, "lifetime_ps": 61, "percent_of_heat": 2.2}, {"branch": 2, "at": "q = (1/5, 0, 0)", "equivalent_wavevectors": 2, "frequency_cm-1": 18, "speed_km_per_s": 3.7, "lifetime_ps": 75, "percent_of_heat": 2.0}, {"branch": 3, "at": "q = (0, 1/9, 1/11)", "equivalent_wavevectors": 4, "frequency_cm-1": 58, "speed_km_per_s": 5.9, "lifetime_ps": 14, "percent_of_heat": 1.8}, {"branch": 3, "at": "q = (1/5, 1/9, −1/11)", "equivalent_wavevectors": 4, "frequency_cm-1": 50, "speed_km_per_s": 5.4, "lifetime_ps": 17, "percent_of_heat": 1.8}, {"branch": 3, "at": "q = (0, 1/9, 0)", "equivalent_wavevectors": 2, "frequency_cm-1": 39, "speed_km_per_s": 5.5, "lifetime_ps": 25, "percent_of_heat": 1.7}], "heat_capacity_weighted_anharmonic_linewidth_percent_of_frequency": 2.2, "cubic_forces_at_classical_thermal_displacements_percent_of_harmonic": 16, "four_phonon_percent_of_heat_carrying_phonons_scattering": 13, "tunnelling_percent_of_conductivity": 5}, "structure": {"cell": {"a": 11.077, "b": 5.426, "c": 4.98, "beta": 109.61}, "sites": [["Sr", "4i", 0.2324, 0, 0.7151], ["Pt", "2a", 0, 0, 0], ["Sb", "2d", 0, 0.5, 0.5], ["O", "4i", 0.3261, 0, 0.2334], ["O", "8j", 0.073, 0.2468, 0.2952]], "relaxed_in": "r²SCAN", "starting_structure": "a calculated one from the Alexandria database"}, "ground_state": {"method": "r²SCAN", "program": "dft", "energy_above_hull_meV_per_atom": 64, "magnetic_order": "antiferromagnetic"}, "notes_on_the_results": {"notes": ["The direction of the lowest principal value lies 6° from a.", "The forces are those of the antiferromagnetic state that was calculated, at 0 K. Its spins then have less symmetry than the crystal, so the fit averages the force constants over their domains, and misses the harmonic forces by 0.4%. Heat that the spins carry is left out, and so is their scattering of phonons. That scattering would lower the lattice's part, above all where the spins are disordered. In our test at 300 K, MnF₂, MnO and MnTe, and NiO and Fe₂O₃ with a U, came out at 0.7 to 1.4 times their measured conductivities, but Cr₂O₃ at 3.4 times.", "The conductivity would be 16% higher without four-phonon scattering, and 1% lower in the relaxation-time approximation.", "Our own correction for the longest sound waves, which phono3py's mesh samples poorly, gives 13% of the conductivity.", "The grains' walls are taken to scatter every phonon. The conductivity in grains includes 0.26 W/(m K) of tunnelling, which was calculated again with the walls' scattering added to the modes' widths. The values by axis within one grain include tunnelling.", "Tunnelling isn't calculated again for the mean values without four-phonon scattering and with one isotope of each element, but is held at 0.26 W/(m K).", "By the fitted force constants, the lowest optical mode at Γ is 100 cm⁻¹, moving the atoms mostly along b, with 68% of its kinetic energy on Sr and 15% on Pt; and the lowest mode of the waves that double the cell, at the zone-boundary point q = (1, 0, 0), is 17 cm⁻¹, moving the atoms mostly along b, with 68% of its kinetic energy on Sr and 32% on O (28% on O2). Under 40 cm⁻¹ the fit can be off by tens of cm⁻¹, and can hide a weak instability. A mode can be low because its atoms are heavy, so these shares needn't show which atom is held most loosely. But a separate calculation by frozen waves gave 33 cm⁻¹ for the lowest mode of the waves that double the cell. So at least one of the two calculations is off there, and the conductivity may be too.", "A separate calculation of its harmonic spectrum, by frozen waves, found no imaginary mode at its own wavevectors.", "The remaining notes are on the crystal's structure and ground state.", "Without a U, the gap in r²SCAN of a compound with moments on an open d shell can be several times too narrow."]}, "run_times": {"this_property": ["Drawing of randomly displaced supercells: 2 s on 4 vCPUs (AMD EPYC).", "r²SCAN single point, 74 runs (spin-polarised): from 14 s (60 atoms, 2×2×2 k-mesh) to 94 s (100 atoms, 18 k-points) on 16 vCPUs, summing to 53 min.", "PBEsol+U single point, 4 runs (20 atoms, spin-polarised): from 12 s (3×3×3 k-mesh, light settings) to 22 s (36 k-points) on 4 vCPUs (AMD EPYC), summing to 70 s.", "PBEsol+U single point, 2 runs (20 atoms, spin-polarised): 18 s (144 k-points) and 23 s (192 k-points) on 16 vCPUs (AMD EPYC).", "PBEsol+U search for the lowest filling of the orbitals, 2 runs (20 atoms, 12 k-points, spin-polarised, light settings): 9 to 11 s each on 4 vCPUs (AMD EPYC).", "PBEsol+U relaxation (20 atoms, 72 k-points, spin-polarised, 7 steps): 25 s on 16 vCPUs (AMD EPYC).", "PBEsol+U single point with band energies, 3 runs (20 atoms, 144 k-points, spin-polarised): from 22 s (bands at 51 k-points) to 39 s (bands at 252 k-points) on 16 vCPUs (AMD EPYC), summing to 84 s.", "PBEsol+U DFPT permittivity and Born charges with their ground state (20 atoms, 144 k-points, further k-points of its own for the field's response, spin-polarised): 2.1 min on 16 vCPUs (AMD EPYC).", "phono3py and FourPhonon, phonon Boltzmann transport with three-phonon scattering and randomly sampled four-phonon processes, after a fit of force constants to given forces (10 atoms, 990 three-phonon q-points): 13 min on 16 vCPUs (AMD EPYC).", "Together these used 19 vCPU-hours."]}}